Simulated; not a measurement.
{"formula": "CuMgP2O7", "space_group": "C2", "property": "relaxed structure and formation energy", "method": {"name": "r²SCAN+U (U = 3 eV on Cu)", "program": "dft", "known_error": "On oxides, oxysalts and halides of mono- and divalent Cu in our tests, each left out of the fit of its elements' energies, it missed measured formation enthalpies by 0.02 eV per atom on average. Its competing phases and elements may have used any of our builds. Put on one zero, their energies agreed within 0.13 meV per atom in nine of ten, but about one magnetic run in fifty ended in another state."}, "notes": ["A learned potential took the relaxation's first steps, and DFT finished it. No distortion of lower symmetry was looked for, except any that an order of spins or orbitals brings, so the crystal may be unstable against one.", "The hull is built from a list of measured and predicted phases of these elements, in the same method. Most of those were relaxed by a learned potential and then loosely by DFT, which in a few left the potential's cell as it was.", "The energies of the metals with a U, and of O₂, F₂ and Cl₂, each have a shift that is fitted to measured formation enthalpies.", "A label such as O1 counts that element's sites, in the structure's order.", "The formation energy is relative to Cu's fitted energy, hcp Mg, black P (measured enthalpies usually start from red P or else from white P, which lies higher) and O₂'s fitted energy.", "Its gap is called direct or indirect in the zone of the magnetic cell, which is twice as large as the crystal's primitive cell and folds its bands.", "In our tests on ten oxides and oxychlorides of divalent Cu, the gap in r²SCAN with a U missed measured ones by 0.4 eV on average, and was from 1.0 too narrow to 0.4 too wide.", "r²SCAN+U can choose the wrong magnetic order, or give one to a crystal that really has none."], "caution": "Some of these results are doubtful; see the notes after them.", "values": {"formation_energy_eV_per_atom": -2.383, "energy_above_hull_meV_per_atom": 21, "band_gap_eV": 2.22, "gap_is_direct": false, "least_direct_gap_eV": 2.3, "density_g_per_cm3": 3.7, "volume_Å3_per_atom": 10.69, "magnetic_order": "antiferromagnetic", "kind_of_order_is_decided_in_this_method": true, "net_moment_μB_per_formula_unit": 0.0, "dimensions_of_bonding": 3, "is_polar": true, "nearest_neighbours_Å": {"P–O": 1.5, "Mg–O": 1.96, "Cu–O": 2.0}, "neighbours": {"Cu": "6 O (2 at 2.00, 2 at 2.02 and 2 at 2.55 Å)", "Mg": "6 O (2 at 1.96, 2 at 2.02 and 2 at 2.26 Å) [MgO₆ octahedron, uneven bonds, angles 80 to 108°]", "P": "4 O at 1.50 to 1.58 Å", "O1": "2 P at 1.58 Å (156° apart)", "O2 and O4": "1 P at 1.53 to 1.54 Å, 1 Mg at 2.02 to 2.26 Å and 1 Cu at 2.00 to 2.02 Å", "O3": "1 P at 1.50 Å, 1 Mg at 1.96 Å and 1 Cu at 2.55 Å"}, "shortest_distances_of_other_pairs_Å": {"Cu–Mg": 3.08}, "lowest_mixture_of_other_formulas": [{"formula": "Cu2P2O7", "space_group": "C2/c", "share_of_atoms": 0.5, "formation_energy_eV_per_atom": -1.918, "structure_is_from": "the Materials Project"}, {"formula": "Mg2P2O7", "space_group": "P2_1/c", "share_of_atoms": 0.5, "formation_energy_eV_per_atom": -2.866, "structure_is_from": "the Materials Project"}], "energy_above_that_mixture_meV_per_atom": 9}, "structure": {"cell": {"a": 6.589, "b": 8.199, "c": 4.535, "beta": 106.22}, "sites": [["Cu", "2a", 0, 0, 0], ["Mg", "2a", 0, 0.3759, 0], ["P", "4c", 0.2093, 0.6977, 0.4078], ["O", "2b", 0, 0.7373, 0.5], ["O", "4c", 0.1198, 0.1883, 0.2837], ["O", "4c", 0.1947, 0.5405, 0.2355], ["O", "4c", 0.2305, 0.8465, 0.2124]], "relaxed_in": "r²SCAN+U (U = 3 eV on Cu)", "before_relaxation": {"source": "a calculated one from the Open Quantum Materials Database", "space_group": "C2", "cell": {"a": 6.565, "b": 8.172, "c": 4.507, "beta": 105.83}, "sites": [["Cu", "2a", 0, 0, 0], ["Mg", "2a", 0, 0.3779, 0], ["P", "4c", 0.211, 0.6992, 0.4075], ["O", "2b", 0, 0.7394, 0.5], ["O", "4c", 0.1171, 0.1897, 0.2831], ["O", "4c", 0.1955, 0.5421, 0.2305], ["O", "4c", 0.235, 0.852, 0.2171]]}}, "notes_on_the_results": {"notes": ["Through its 6 O, Cu shares edges with 3 Mg, and corners with 6 P. Through its 6 O, Mg shares edges with 3 Cu, and corners with 6 P. Through its 4 O, P shares corners with 3 Cu, 3 Mg and 1 P (P–O–P 156°).", "The crystal lies 21 meV per atom above another structure of this formula, one from the Materials Project in space group P-1. That structure has a formation energy of −2.404 eV per atom and 10.7 Å³ per atom, and is listed with 22 atoms in its primitive cell. On its own mesh of k-points, that structure's gap is 2.3 eV in r²SCAN+U (a full calculation may find another magnetic order, and a gap that differs by about 1 eV).", "Occupations of the d shells' natural orbitals, out of 1 for each spin, with U = 3 eV on Cu: Cu, majority 1.00 × 3, 0.99 × 2 and minority 1.00 × 3, 0.99, 0.26.", "The electrons with a U may settle in several states, and this is the lowest that a search found in this cell."]}, "run_times": {"relaxation_and_ground_state": ["The learned potential PET-MAD, first guess at the structure, which DFT may not use (11 atoms): 19 s on 4 vCPUs (AMD EPYC).", "r²SCAN+U single point, 10 runs: from 9 s (11 atoms, 48 k-points, light settings) to 32 s (11 atoms, 80 k-points, spin-polarised) on 4 vCPUs (Intel Xeon), summing to 2.9 min.", "r²SCAN+U single point, 5 runs (spin-polarised): from 11 s (22 atoms, 32 k-points, light settings) to 25 s (11 atoms, 360 k-points) on 16 vCPUs, summing to 80 s.", "r²SCAN+U search for the lowest filling of the orbitals, 2 runs (spin-polarised, light settings): 14 s (22 atoms, 12 k-points) and 16 s (11 atoms, 24 k-points) on 4 vCPUs (Intel Xeon).", "r²SCAN+U relaxation (11 atoms, 80 k-points, spin-polarised, 7 steps): 11 s on 16 vCPUs (AMD EPYC).", "r²SCAN+U single point with band energies, 2 runs (22 atoms, 180 k-points, spin-polarised): 29 s (bands at 43 k-points) and 32 s (bands at 90 k-points) on 16 vCPUs (AMD EPYC).", "Together these used 55 vCPU-minutes."]}}